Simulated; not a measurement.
{"formula": "CaMnSnO4", "space_group": "Imma", "property": "band gap and magnetic moments under pressure", "method": {"name": "r²SCAN+U (U = 1.7 eV on Mn), from cells of slightly less and more volume with the shape and atoms relaxed, at 0 K", "program": "dft", "known_error": "In our tests of r²SCAN on nine mostly stiff crystals without moments, the gap's dE/d ln V was on average 1.0 eV from the measured one and its dE/dP 7 meV per GPa, though a soft crystal's error per GPa can be many times that, and those tests say nothing of a magnet's slopes."}, "notes": ["The slopes leave out spin–orbit coupling, which can change them.", "The remaining notes are on the crystal's structure and ground state.", "In our tests on oxides of divalent Mn or Ni, the gap in r²SCAN with a U was mostly too narrow, by up to 1.8 eV.", "r²SCAN+U can choose the wrong magnetic order, or give one to a crystal that really has none."], "caution": "Some of these results are doubtful; see the notes after them.", "values": {"gap_slope_with_pressure_meV_per_GPa": -1.9, "gap_slope_with_log_volume_eV": 0.25, "least_direct_gap_slope_with_log_volume_eV": 0.25, "log_moment_slope_with_log_volume": 0.07, "hydrostatic_bulk_modulus_GPa": 129}, "structure": {"cell": {"a": 6.379, "b": 6.423, "c": 9.354}, "sites": [["Ca", "4e", 0, 0.25, 0.613], ["Mn", "4a", 0, 0, 0], ["Sn", "4c", 0.25, 0.25, 0.25], ["O", "8h", 0, 0.0333, 0.2446], ["O", "8i", 0.2288, 0.25, 0.0323]], "relaxed_in": "r²SCAN+U (U = 1.7 eV on Mn)", "starting_structure": "a calculated one from the Alexandria database"}, "ground_state": {"method": "r²SCAN+U", "program": "dft", "energy_above_hull_meV_per_atom": 52, "band_gap_eV": 1.07, "band_gap_with_spin_orbit_eV": 1.07, "magnetic_order": "antiferromagnetic"}, "notes_on_the_results": {"notes": ["With 2% less and more volume (steps of 0.02 in ln V), and the shape and atoms relaxed, in the same magnetic order, the pressure changes by +2.68 and −2.46 GPa, which is a bulk modulus of 129 GPa. Each 1% of volume changes a by 0.32%, b by 0.44% and c by 0.23%.", "The r²SCAN+U gap changes by −4 meV when squeezed and by +6 meV when stretched, so dE/d ln V is 0.25 eV and dE/dP is −1.9 meV per GPa.", "The gap stays direct, so the least direct gap has nearly the same slope.", "The integral of the spin density's size, which is 0.70 μB per atom, changes by −0.14% when squeezed and by +0.14% when stretched, so d ln m/d ln V is 0.07.", "A slope of under 1 eV in the volume is within the method's error, so even its sign is unsure."]}, "run_times": {"this_property": ["r²SCAN+U relaxation in a fixed cell, 6 runs (28 atoms, 96 k-points, spin-polarised): from 20 s (1 step) to 40 s (4 steps) on 16 vCPUs (AMD EPYC), summing to 3.2 min.", "r²SCAN+U single point with band energies, 3 runs (28 atoms, 96 k-points, spin-polarised): from 34 s (bands at 47 k-points) to 44 s (bands at 74 k-points) on 16 vCPUs (AMD EPYC), summing to 2.0 min.", "Together these used 83 vCPU-minutes."]}}